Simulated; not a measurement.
{"material": "Os on AlP(001)", "family": "semiconductors under one contact", "design": {"semiconductor": "AlP", "face": "(001)", "contact": "Os"}, "name": "Os on AlP(001)", "semiconductor": "AlP", "semiconductor_face": "(001)", "contact": "Os", "contact_structure": "hcp", "contact_space_group": "P6_3/mmc", "spin": "none, so any magnetic order is left out", "terminating_element": null, "segregated_element": null, "method": "Periodic cells of alternating semiconductor and contact, each with two interfaces and its own orientation of the contact, which takes the strain. The learned potential PET-MAD chose each cell's endings and arrangement. Our DFT code then relaxed all but the semiconductor's middle in r²SCAN (PAW, 480 eV). A barrier joins r²SCAN's Fermi level to the bulk's HSE06 band edges through the electrostatic potential in that middle, with spin–orbit coupling in the valence edge. It and the interface energy are means of the cell's two interfaces. The interface energy is against the bulk semiconductor and the strained contact, whose strain energy is the learned potential's, at the chemical potentials given, which are in the middle of any range that is left free, and against the pure element for any added atoms. That with no reservoir has each cell at the potentials that favour it least, of those that the two crystals allow. A relaxation has settled once its forces are under 0.12 eV/Å and the next step promises under 0.03 eV, or once they are under 0.35 eV/Å and two steps have gained under 0.03 eV.", "check_against_measurements": {"summary": "The calculated electron barriers were compared with 84 published values, for cleanly laid metals and a few silicides on 16 semiconductors, and their difference between two semiconductors under one contact was 0.42 eV off (root mean square), or 0.38 eV without two partly finished cases. Diamond, SiC, GaN and ZnO were then set aside, as their barriers had been 0.6 to 1.2 eV off in separate checks of changing the contact, and on the other eleven it was 0.30 eV off, against 0.58 eV for predicting none, with barriers that were 0.16 eV too low on average, and nearly 0.4 eV on ZnS, ZnTe and CdTe. The difference between two contacts on one III–V crystal was worse than predicting none, and so was that between two nitrides or other such compounds on Si or Ge. On Ge, counting a later comparison, six of the seven contacts that were calculated under 0.35 eV measure 0.49 to 0.60. The ordered alloys, InAs, GaSb, AlSb, AlP, BP, BAs, BeTe, CdSe, the polar faces of CdS, compound contacts on any of these but Si and Ge, hole barriers, interface energies and the effect of changing the face are unchecked.", "properties": {"electron barrier": {"bar": "missed, with an error in a change of 0.42 eV, against a bar of 0.40 and 1.50 for predicting no change, once two partly finished cases are counted", "least_change_taken_as_resolved": "0.45 eV"}}, "failed": {"a barrier's change between two contacts on one III–V crystal": "an error in a change of 0.22 eV, against a bar of 0.40 and 0.17 for predicting no change", "a barrier's change between two nitrides or other such compounds on Si or Ge": "an error in a change of 0.36 eV, against a bar of 0.40 and 0.26 for predicting no change"}}, "notes": ["every interface is clean and at 0 K; the search lets the outer 3 to 4 Å of each crystal mix, which for a reactive metal can take up most or all of the contact, as that may be only 11 Å thick", "the search is short and can miss the lowest arrangement, and the barriers have no image lowering or band bending", "the k-mesh is shifted to leave out the zone's centre, so states at a band's very edge aren't sampled; a negative barrier means that the Fermi level lies in the band, and its size is rough", "VASP supplied the band edges' small steps from the k-mesh to the true extrema, and the spin–orbit shift"], "caution": "Some of these results are doubtful; see the notes after them.", "electron_barrier_eV": 0.59, "hole_barrier_eV": 1.67, "hse06_band_gap_eV": 2.26, "interface_energy_J_per_m2": 1.87, "interface_energy_with_no_reservoir_J_per_m2": 2.05, "values_are": "means over the cells", "cells_without_a_result": 0, "barrier_standard_error_eV": 0.15, "barrier_standard_error_is": "from these cells' scatter", "chemical_potentials_against_the_elements_eV": {"Al": -0.75, "P": -0.75, "Os": 0.0}, "cells": [{"contact_face": "(10-10)", "contact_strains_percent": [5.6, -0.1], "area_angstrom2": 74.9, "formula": "Al42Os72P45", "electron_barrier_eV": 0.33, "hole_barrier_eV": 1.93, "interface_energy_J_per_m2": 1.6, "k_mesh": [6, 2, 1], "largest_force_eV_per_angstrom": 0.099, "relaxation_settled": true, "thickest_mixed_layer_angstrom": 0.0, "contact_atoms": 72, "contact_atoms_over_3.6_angstrom_from_the_semiconductors": 48, "structure_from_the_learned_potential": {"lattice_angstrom": [[3.869, 3.869, 0.0], [-11.608, 7.738, 0.0], [1.852, -1.859, 37.223]], "species": ["Os", "Os", "Os", "Os", "Os", "Os", "Os", "Os", "Os", "Os", "Os", "Os", "Os", "Os", "Os", "Os", "Os", "Os", "Os", "Os", "Os", "Os", "Os", "Os", "P", "P", "P", "P", "P", "Al", "Al", "Al", "Al", "Al", "Al", "P", "P", "P", "P", "P", "Al", "Al", "Al", "Al", "Al", "P", "P", "P", "P", "P", "Al", "Al", "Al", "Al", "Al", "P", "P", "P", "P", "P", "Al", "Al", "Al", "Al", "Al", "P", "P", "P", "P", "P", "Al", "Al", "Al", "Al", "Al", "P", "P", "P", "P", "P", "Al", "Al", "Al", "Al", "Al", "P", "P", "P", "P", "P", "Al", "Al", "Al", "Al", "Al", "P", "P", "P", "P", "P", "Al", "Al", "Al", "Al", "Al", "Al", "P", "P", "P", "P", "P", "Os", "Os", "Os", "Os", "Os", "Os", "Os", "Os", "Os", "Os", "Os", "Os", "Os", "Os", "Os", "Os", "Os", "Os", "Os", "Os", "Os", "Os", "Os", "Os", "Os", "Os", "Os", "Os", "Os", "Os", "Os", "Os", "Os", "Os", "Os", "Os", "Os", "Os", "Os", "Os", "Os", "Os", "Os", "Os", "Os", "Os", "Os", "Os"], "cartesian_positions_angstrom": [[-6.926, 10.737, -14.809], [-8.858, 8.803, -14.798], [-0.48, 4.293, -14.787], [-3.7, 7.515, -14.778], [-2.418, 2.353, -14.778], [-5.636, 5.579, -14.757], [0.172, 1.7, -14.044], [-8.236, 6.228, -14.022], [2.089, 3.654, -14.02], [-6.246, 8.146, -14.006], [-3.03, 4.93, -13.996], [-1.154, 6.883, -13.996], [-9.834, 7.832, -12.524], [-7.902, 9.78, -12.514], [-1.434, 3.317, -12.476], [0.494, 5.25, -12.466], [-4.659, 6.561, -12.448], [-6.635, 4.616, -12.433], [-4.023, 3.968, -11.753], [-7.296, 7.223, -11.757], [-0.772, 0.722, -11.708], [1.159, 2.65, -11.713], [-5.381, 9.204, -11.645], [-2.066, 5.895, -11.641], [-0.724, 2.664, -10.363], [-7.429, 9.052, -10.313], [-4.068, 5.789, -10.307], [-0.006, 6.016, -10.31], [-7.285, 5.406, -10.298], [-10.356, 8.402, -10.075], [2.612, 3.097, -9.735], [-2.009, 5.827, -8.961], [-5.514, 9.462, -8.957], [-5.7, 5.732, -8.627], [-2.153, 2.083, -8.637], [-9.694, 7.659, -7.788], [1.96, 3.885, -7.57], [-5.773, 7.708, -7.434], [-1.914, 7.632, -7.444], [-1.995, 4.032, -7.422], [-11.564, 7.73, -6.22], [-3.847, 7.726, -6.091], [-7.793, 7.762, -6.209], [0.008, 3.864, -6.158], [-3.885, 3.874, -6.072], [0.0, 1.935, -4.788], [-7.738, 5.804, -4.788], [-7.738, 9.673, -4.788], [0.0, 5.804, -4.788], [-3.869, 5.804, -4.788], [-5.804, 9.673, -3.42], [-1.935, 5.804, -3.42], [-5.804, 5.804, -3.42], [-9.673, 9.673, -3.42], [-1.935, 1.935, -3.42], [-9.673, 7.738, -2.052], [-5.804, 3.869, -2.052], [-5.804, 7.738, -2.052], [1.935, 3.869, -2.052], [-1.935, 3.869, -2.052], [-3.869, 7.738, -0.684], [0.0, 3.869, -0.684], [-3.869, 3.869, -0.684], [-7.738, 7.738, -0.684], [0.0, 0.0, -0.684], [-7.738, 5.804, 0.684], [0.0, 5.804, 0.684], [-3.869, 5.804, 0.684], [-7.738, 9.673, 0.684], [0.0, 1.935, 0.684], [-1.935, 5.804, 2.052], [-9.673, 9.673, 2.052], [-1.935, 1.935, 2.052], [-5.804, 5.804, 2.052], [-5.804, 9.673, 2.052], [-5.804, 3.869, 3.42], [1.935, 3.869, 3.42], [-1.935, 3.869, 3.42], [-5.804, 7.738, 3.42], [-9.673, 7.738, 3.42], [0.0, 3.869, 4.788], [-7.738, 7.738, 4.788], [0.0, 0.0, 4.788], [-3.869, 3.869, 4.788], [-3.869, 7.738, 4.788], [0.009, 5.791, 6.098], [-7.729, 9.661, 6.216], [0.061, 1.918, 6.195], [-3.913, 5.824, 6.145], [-7.78, 5.823, 6.21], [-1.936, 5.789, 7.4], [-1.938, 1.95, 7.434], [-5.833, 5.817, 7.542], [-9.624, 9.612, 7.631], [-5.825, 9.72, 7.64], [-5.638, 3.796, 8.778], [1.895, 3.914, 8.814], [-2.047, 3.891, 8.786], [-5.782, 7.756, 8.964], [-9.758, 7.717, 9.2], [-0.09, 3.976, 9.992], [-3.707, 7.512, 10.011], [-0.226, 0.311, 10.341], [-3.841, 3.792, 10.324], [-6.579, 8.418, 11.115], [-9.02, 7.058, 11.466], [-0.404, 2.401, 11.676], [-8.366, 9.995, 11.687], [-0.031, 5.61, 11.678], [-3.668, 5.792, 11.682], [-7.022, 5.081, 11.742], [-3.787, 3.74, 13.017], [-0.481, 0.428, 13.024], [-7.031, 6.968, 13.091], [-5.092, 8.906, 13.09], [1.411, 2.386, 13.135], [-1.847, 5.661, 13.128], [-1.198, 3.049, 13.813], [0.752, 5.019, 13.821], [-4.435, 6.308, 13.842], [-6.361, 4.375, 13.852], [-7.641, 9.518, 13.892], [-9.589, 7.586, 13.907], [-0.885, 6.647, 15.37], [-2.803, 4.656, 15.37], [2.331, 3.432, 15.382], [-6.032, 7.9, 15.398], [0.41, 1.446, 15.4], [-7.983, 5.981, 15.423], [-0.234, 4.043, 16.132], [-3.46, 7.26, 16.153], [-2.168, 2.11, 16.154], [-5.389, 5.33, 16.163], [-8.616, 8.558, 16.176], [-6.683, 10.491, 16.189], [-5.068, 8.875, 17.75], [-0.563, 0.498, 17.752], [-3.78, 3.719, 17.744], [-7.005, 6.942, 17.746], [1.373, 2.436, 17.736], [-1.845, 5.653, 17.73], [-6.355, 4.361, 18.522], [-9.589, 7.595, 18.532], [-1.204, 3.08, 18.52], [-4.423, 6.297, 18.522], [-7.654, 9.526, 18.523], [0.73, 5.012, 18.518], [-7.972, 5.974, 20.068], [0.403, 1.47, 20.077], [-2.815, 4.686, 20.081], [-6.04, 7.909, 20.078], [2.34, 3.401, 20.078], [-0.878, 6.62, 20.078], [-5.39, 5.329, 20.863], [-8.621, 8.559, 20.854], [-0.237, 4.046, 20.854], [-3.458, 7.263, 20.848], [-6.688, 10.496, 20.85], [-2.173, 2.111, 20.867]]}, "structure_relaxed_in_r2scan": {"lattice_angstrom": [[3.869, 3.869, 0.0], [-11.608, 7.738, 0.0], [1.861, -1.863, 37.202]], "species": ["Os", "Os", "Os", "Os", "Os", "Os", "Os", "Os", "Os", "Os", "Os", "Os", "Os", "Os", "Os", "Os", "Os", "Os", "Os", "Os", "Os", "Os", "Os", "Os", "P", "P", "P", "P", "P", "Al", "Al", "Al", "Al", "Al", "Al", "P", "P", "P", "P", "P", "Al", "Al", "Al", "Al", "Al", "P", "P", "P", "P", "P", "Al", "Al", "Al", "Al", "Al", "P", "P", "P", "P", "P", "Al", "Al", "Al", "Al", "Al", "P", "P", "P", "P", "P", "Al", "Al", "Al", "Al", "Al", "P", "P", "P", "P", "P", "Al", "Al", "Al", "Al", "Al", "P", "P", "P", "P", "P", "Al", "Al", "Al", "Al", "Al", "P", "P", "P", "P", "P", "Al", "Al", "Al", "Al", "Al", "Al", "P", "P", "P", "P", "P", "Os", "Os", "Os", "Os", "Os", "Os", "Os", "Os", "Os", "Os", "Os", "Os", "Os", "Os", "Os", "Os", "Os", "Os", "Os", "Os", "Os", "Os", "Os", "Os", "Os", "Os", "Os", "Os", "Os", "Os", "Os", "Os", "Os", "Os", "Os", "Os", "Os", "Os", "Os", "Os", "Os", "Os", "Os", "Os", "Os", "Os", "Os", "Os"], "cartesian_positions_angstrom": [[-6.934, 10.743, -14.788], [-8.86, 8.805, -14.775], [-0.48, 4.303, -14.776], [-3.703, 7.514, -14.766], [-2.421, 2.363, -14.762], [-5.636, 5.578, -14.737], [0.177, 1.702, -14.042], [-8.251, 6.233, -14.006], [2.086, 3.668, -13.999], [-6.245, 8.143, -14.006], [-3.012, 4.92, -13.992], [-1.162, 6.89, -13.994], [-9.837, 7.833, -12.547], [-7.904, 9.8, -12.488], [-1.439, 3.324, -12.496], [0.508, 5.232, -12.466], [-4.678, 6.587, -12.459], [-6.621, 4.606, -12.451], [-4.025, 3.974, -11.751], [-7.295, 7.221, -11.751], [-0.764, 0.732, -11.678], [1.151, 2.655, -11.701], [-5.379, 9.19, -11.639], [-2.063, 5.892, -11.641], [-0.726, 2.699, -10.382], [-7.403, 9.011, -10.294], [-4.062, 5.78, -10.316], [-0.015, 6.042, -10.312], [-7.297, 5.405, -10.309], [-10.271, 8.33, -10.126], [2.611, 3.076, -9.744], [-2.032, 5.83, -8.967], [-5.486, 9.46, -8.947], [-5.708, 5.739, -8.642], [-2.137, 2.076, -8.656], [-9.702, 7.664, -7.791], [1.954, 3.881, -7.571], [-5.779, 7.704, -7.431], [-1.916, 7.642, -7.444], [-1.997, 4.021, -7.424], [-11.57, 7.731, -6.235], [-3.85, 7.728, -6.104], [-7.807, 7.759, -6.229], [0.006, 3.863, -6.172], [-3.886, 3.873, -6.083], [0.0, 1.935, -4.788], [-7.738, 5.804, -4.788], [-7.738, 9.673, -4.788], [0.0, 5.804, -4.788], [-3.869, 5.804, -4.788], [-5.804, 9.673, -3.42], [-1.935, 5.804, -3.42], [-5.804, 5.804, -3.42], [-9.673, 9.673, -3.42], [-1.935, 1.935, -3.42], [-9.673, 7.738, -2.052], [-5.804, 3.869, -2.052], [-5.804, 7.738, -2.052], [1.935, 3.869, -2.052], [-1.935, 3.869, -2.052], [-3.869, 7.738, -0.684], [0.0, 3.869, -0.684], [-3.869, 3.869, -0.684], [-7.738, 7.738, -0.684], [0.0, 0.0, -0.684], [-7.738, 5.804, 0.684], [0.0, 5.804, 0.684], [-3.869, 5.804, 0.684], [-7.738, 9.673, 0.684], [0.0, 1.935, 0.684], [-1.935, 5.804, 2.052], [-9.673, 9.673, 2.052], [-1.935, 1.935, 2.052], [-5.804, 5.804, 2.052], [-5.804, 9.673, 2.052], [-5.804, 3.869, 3.42], [1.935, 3.869, 3.42], [-1.935, 3.869, 3.42], [-5.804, 7.738, 3.42], [-9.673, 7.738, 3.42], [0.0, 3.869, 4.788], [-7.738, 7.738, 4.788], [0.0, 0.0, 4.788], [-3.869, 3.869, 4.788], [-3.869, 7.738, 4.788], [0.006, 5.794, 6.092], [-7.727, 9.662, 6.206], [0.061, 1.921, 6.18], [-3.918, 5.822, 6.138], [-7.778, 5.821, 6.199], [-1.94, 5.791, 7.406], [-1.935, 1.95, 7.44], [-5.837, 5.818, 7.555], [-9.628, 9.607, 7.639], [-5.822, 9.715, 7.648], [-5.652, 3.797, 8.78], [1.892, 3.913, 8.806], [-2.037, 3.892, 8.782], [-5.792, 7.755, 8.967], [-9.755, 7.718, 9.19], [-0.082, 3.975, 10.004], [-3.719, 7.532, 10.029], [-0.227, 0.334, 10.328], [-3.84, 3.774, 10.327], [-6.602, 8.42, 11.131], [-9.09, 7.143, 11.512], [-0.405, 2.393, 11.684], [-8.407, 10.02, 11.672], [-0.035, 5.616, 11.688], [-3.641, 5.788, 11.685], [-6.987, 5.081, 11.76], [-3.788, 3.745, 13.014], [-0.49, 0.436, 13.015], [-7.028, 6.96, 13.083], [-5.076, 8.914, 13.062], [1.409, 2.384, 13.128], [-1.839, 5.654, 13.126], [-1.206, 3.061, 13.826], [0.772, 5.0, 13.833], [-4.448, 6.321, 13.843], [-6.359, 4.369, 13.874], [-7.623, 9.515, 13.868], [-9.59, 7.584, 13.929], [-0.894, 6.667, 15.368], [-2.792, 4.65, 15.369], [2.332, 3.434, 15.381], [-6.015, 7.896, 15.377], [0.418, 1.434, 15.385], [-7.982, 5.988, 15.423], [-0.234, 4.045, 16.114], [-3.45, 7.258, 16.142], [-2.167, 2.109, 16.143], [-5.379, 5.331, 16.152], [-8.615, 8.557, 16.157], [-6.681, 10.487, 16.168], [-5.07, 8.87, 17.747], [-0.559, 0.498, 17.751], [-3.771, 3.714, 17.747], [-6.995, 6.948, 17.743], [1.376, 2.438, 17.736], [-1.838, 5.648, 17.736], [-6.355, 4.366, 18.509], [-9.587, 7.597, 18.521], [-1.196, 3.072, 18.514], [-4.426, 6.3, 18.519], [-7.648, 9.522, 18.517], [0.736, 5.013, 18.512], [-7.961, 5.973, 20.061], [0.413, 1.464, 20.072], [-2.808, 4.688, 20.068], [-6.036, 7.911, 20.067], [2.348, 3.397, 20.063], [-0.878, 6.624, 20.065], [-5.383, 5.328, 20.845], [-8.612, 8.565, 20.84], [-0.236, 4.048, 20.833], [-3.449, 7.259, 20.83], [-6.684, 10.486, 20.834], [-2.171, 2.112, 20.844]]}}, {"contact_face": "(10-10)", "contact_strains_percent": [5.3, 0.2], "area_angstrom2": 74.9, "formula": "Al43Os72P43", "electron_barrier_eV": 0.59, "hole_barrier_eV": 1.67, "interface_energy_J_per_m2": 1.86, "rough_electron_barriers_at_the_semiconductors_upper_and_lower_faces_from_the_field_in_its_middle_eV": [0.7, 0.48], "k_mesh": [4, 4, 1], "largest_force_eV_per_angstrom": 0.073, "relaxation_settled": true, "thickest_mixed_layer_angstrom": 0.0, "contact_atoms": 72, "contact_atoms_over_3.6_angstrom_from_the_semiconductors": 48, "structure_from_the_learned_potential": {"lattice_angstrom": [[3.869, 7.738, 0.0], [-7.738, 3.869, 0.0], [-0.915, 1.299, 36.768]], "species": ["Os", "Os", "Os", "Os", "Os", "Os", "Os", "Os", "Os", "Os", "Os", "Os", "Os", "Os", "Os", "Os", "Os", "Os", "Os", "Os", "Os", "Os", "Os", "Os", "P", "P", "P", "P", "Al", "Al", "Al", "Al", "Al", "Al", "Al", "P", "P", "P", "P", "P", "Al", "Al", "Al", "Al", "Al", "P", "P", "P", "P", "P", "Al", "Al", "Al", "Al", "Al", "P", "P", "P", "P", "P", "Al", "Al", "Al", "Al", "Al", "P", "P", "P", "P", "P", "Al", "Al", "Al", "Al", "Al", "P", "P", "P", "P", "P", "Al", "Al", "Al", "Al", "Al", "P", "P", "P", "P", "P", "Al", "Al", "Al", "Al", "Al", "P", "P", "P", "P", "P", "Al", "Al", "Al", "Al", "Al", "Al", "P", "P", "P", "P", "Os", "Os", "Os", "Os", "Os", "Os", "Os", "Os", "Os", "Os", "Os", "Os", "Os", "Os", "Os", "Os", "Os", "Os", "Os", "Os", "Os", "Os", "Os", "Os", "Os", "Os", "Os", "Os", "Os", "Os", "Os", "Os", "Os", "Os", "Os", "Os", "Os", "Os", "Os", "Os", "Os", "Os", "Os", "Os", "Os", "Os", "Os", "Os"], "cartesian_positions_angstrom": [[-2.96, 6.342, -14.587], [0.923, 4.44, -14.577], [-4.27, 3.721, -14.561], [-0.379, 1.824, -14.556], [-1.658, 8.95, -14.545], [2.208, 7.003, -14.532], [-5.546, 6.011, -13.856], [-1.674, 4.079, -13.842], [-0.372, 6.686, -13.823], [-4.248, 8.633, -13.812], [-2.948, 1.495, -13.761], [-6.831, 3.438, -13.741], [-2.332, 7.624, -12.334], [-3.612, 5.01, -12.315], [0.282, 3.16, -12.29], [-1.003, 0.546, -12.216], [-4.893, 2.476, -12.213], [1.517, 5.658, -12.228], [-4.854, 7.262, -11.582], [-1.111, 5.389, -11.55], [-2.276, 2.834, -11.493], [-6.138, 4.793, -11.401], [0.218, 7.889, -11.383], [-3.648, 9.827, -11.252], [-0.288, 2.009, -10.313], [-4.149, 5.602, -10.122], [0.437, 5.929, -9.976], [-3.925, 2.058, -9.96], [-2.056, 8.257, -9.963], [2.407, 7.343, -9.935], [-5.228, 8.624, -9.613], [-6.041, 3.086, -9.567], [-1.959, 5.525, -9.083], [-6.103, 5.766, -8.753], [-1.982, 2.125, -8.625], [-1.956, 7.557, -7.699], [1.975, 7.771, -7.582], [-5.772, 7.731, -7.508], [-5.896, 3.868, -7.395], [-1.921, 3.982, -7.354], [-0.026, 7.718, -6.268], [-3.908, 3.879, -6.106], [-3.816, 7.708, -6.197], [-0.072, -0.0, -6.106], [0.049, 3.895, -6.105], [0.0, 9.673, -4.788], [-3.869, 5.804, -4.788], [-3.869, 9.673, -4.788], [0.0, 1.935, -4.788], [0.0, 5.804, -4.788], [1.935, 5.804, -3.42], [-1.935, 1.935, -3.42], [-1.935, 5.804, -3.42], [-1.935, 9.673, -3.42], [-5.804, 5.804, -3.42], [1.935, 7.738, -2.052], [-1.935, 3.869, -2.052], [-1.935, 7.738, -2.052], [-5.804, 3.869, -2.052], [1.935, 3.869, -2.052], [-3.869, 7.738, -0.684], [0.0, 0.0, -0.684], [0.0, 3.869, -0.684], [0.0, 7.738, -0.684], [-3.869, 3.869, -0.684], [-3.869, 9.673, 0.684], [0.0, 1.935, 0.684], [0.0, 5.804, 0.684], [-3.869, 1.935, 0.684], [-3.869, 5.804, 0.684], [-1.935, 5.804, 2.052], [-1.935, 9.673, 2.052], [-5.804, 5.804, 2.052], [1.935, 5.804, 2.052], [-1.935, 1.935, 2.052], [-1.935, 7.738, 3.42], [-5.804, 3.869, 3.42], [1.935, 3.869, 3.42], [1.935, 7.738, 3.42], [-1.935, 3.869, 3.42], [0.0, 3.869, 4.788], [0.0, 7.738, 4.788], [-3.869, 3.869, 4.788], [-3.869, 7.738, 4.788], [0.0, 0.0, 4.788], [0.014, 5.794, 6.169], [-3.85, 1.939, 6.148], [-3.871, 5.827, 6.172], [-3.872, 9.652, 6.173], [-0.022, 1.937, 6.17], [-1.907, 9.596, 7.492], [-5.823, 5.836, 7.516], [-1.925, 5.823, 7.53], [-1.948, 1.898, 7.555], [1.939, 5.809, 7.564], [-5.896, 3.842, 8.753], [-1.978, 3.87, 8.866], [1.8, 7.734, 8.947], [-1.696, 7.714, 8.97], [-5.769, 7.744, 8.97], [-4.011, 3.711, 10.078], [-3.702, 7.719, 10.087], [-0.06, 0.122, 10.096], [0.11, 7.327, 10.686], [-1.403, 4.634, 11.034], [1.519, 4.395, 11.292], [-3.6, 5.677, 11.412], [-4.115, 9.792, 11.447], [-0.428, 9.671, 11.638], [0.429, 1.849, 11.655], [0.027, 5.757, 12.716], [-3.93, 7.672, 12.748], [1.17, 8.344, 12.903], [-5.28, 5.119, 12.932], [-1.175, 3.076, 12.943], [-2.421, 10.125, 12.962], [-2.581, 5.393, 13.584], [2.6, 6.09, 13.599], [-1.326, 7.871, 13.674], [-0.052, 0.788, 13.703], [-3.8, 2.903, 13.704], [1.314, 3.526, 13.702], [0.639, 6.986, 15.174], [-0.636, 4.453, 15.179], [-4.51, 6.378, 15.183], [-3.241, 8.906, 15.19], [-5.8, 3.774, 15.208], [-1.945, 1.833, 15.228], [-0.655, 9.242, 15.94], [-1.936, 6.677, 15.954], [1.933, 4.75, 15.964], [0.637, 2.159, 15.956], [-3.198, 4.152, 15.969], [3.201, 7.275, 15.972], [-5.155, 5.079, 17.534], [-1.285, 3.144, 17.529], [-2.585, 10.21, 17.531], [1.278, 8.28, 17.529], [-3.872, 7.643, 17.544], [-0.001, 5.716, 17.544], [-0.006, 0.87, 18.285], [-3.87, 2.811, 18.281], [2.578, 6.036, 18.313], [-1.292, 7.968, 18.297], [1.286, 3.457, 18.302], [-2.58, 5.389, 18.315], [-5.81, 3.767, 19.849], [-1.941, 1.835, 19.858], [-3.22, 8.947, 19.869], [0.647, 7.013, 19.871], [-4.528, 6.342, 19.872], [-0.651, 4.407, 19.876], [3.228, 7.341, 20.639], [-0.64, 9.27, 20.637], [1.935, 4.753, 20.634], [-1.934, 6.681, 20.621], [0.626, 2.132, 20.635], [-3.239, 4.071, 20.626]]}, "structure_relaxed_in_r2scan": {"lattice_angstrom": [[3.869, 7.738, 0.0], [-7.738, 3.869, 0.0], [-0.905, 1.324, 36.717]], "species": ["Os", "Os", "Os", "Os", "Os", "Os", "Os", "Os", "Os", "Os", "Os", "Os", "Os", "Os", "Os", "Os", "Os", "Os", "Os", "Os", "Os", "Os", "Os", "Os", "P", "P", "P", "P", "Al", "Al", "Al", "Al", "Al", "Al", "Al", "P", "P", "P", "P", "P", "Al", "Al", "Al", "Al", "Al", "P", "P", "P", "P", "P", "Al", "Al", "Al", "Al", "Al", "P", "P", "P", "P", "P", "Al", "Al", "Al", "Al", "Al", "P", "P", "P", "P", "P", "Al", "Al", "Al", "Al", "Al", "P", "P", "P", "P", "P", "Al", "Al", "Al", "Al", "Al", "P", "P", "P", "P", "P", "Al", "Al", "Al", "Al", "Al", "P", "P", "P", "P", "P", "Al", "Al", "Al", "Al", "Al", "Al", "P", "P", "P", "P", "Os", "Os", "Os", "Os", "Os", "Os", "Os", "Os", "Os", "Os", "Os", "Os", "Os", "Os", "Os", "Os", "Os", "Os", "Os", "Os", "Os", "Os", "Os", "Os", "Os", "Os", "Os", "Os", "Os", "Os", "Os", "Os", "Os", "Os", "Os", "Os", "Os", "Os", "Os", "Os", "Os", "Os", "Os", "Os", "Os", "Os", "Os", "Os"], "cartesian_positions_angstrom": [[-2.946, 6.33, -14.578], [0.936, 4.425, -14.542], [-4.27, 3.71, -14.536], [-0.368, 1.819, -14.535], [-1.654, 8.927, -14.529], [2.21, 6.984, -14.499], [-5.534, 6.009, -13.816], [-1.661, 4.07, -13.792], [-0.359, 6.661, -13.798], [-4.249, 8.626, -13.774], [-2.938, 1.471, -13.753], [-6.819, 3.417, -13.719], [-2.318, 7.611, -12.354], [-3.601, 5.007, -12.325], [0.279, 3.126, -12.279], [-0.982, 0.562, -12.194], [-4.892, 2.447, -12.212], [1.516, 5.636, -12.199], [-4.829, 7.25, -11.53], [-1.116, 5.366, -11.488], [-2.298, 2.829, -11.448], [-6.107, 4.763, -11.357], [0.227, 7.885, -11.372], [-3.646, 9.819, -11.282], [-0.283, 2.019, -10.331], [-4.087, 5.541, -10.169], [0.418, 5.98, -9.945], [-3.941, 2.014, -9.982], [-2.084, 8.18, -9.99], [2.429, 7.352, -9.934], [-5.249, 8.639, -9.608], [-6.057, 3.033, -9.532], [-1.919, 5.487, -9.029], [-6.062, 5.77, -8.828], [-1.98, 2.166, -8.666], [-1.964, 7.565, -7.698], [1.981, 7.811, -7.601], [-5.779, 7.709, -7.523], [-5.885, 3.899, -7.403], [-1.919, 3.96, -7.312], [-0.026, 7.72, -6.285], [-3.921, 3.878, -6.105], [-3.821, 7.703, -6.21], [-0.066, 0.009, -6.124], [0.067, 3.888, -6.106], [0.0, 9.673, -4.788], [-3.869, 5.804, -4.788], [-3.869, 9.673, -4.788], [0.0, 1.935, -4.788], [0.0, 5.804, -4.788], [1.935, 5.804, -3.42], [-1.935, 1.935, -3.42], [-1.935, 5.804, -3.42], [-1.935, 9.673, -3.42], [-5.804, 5.804, -3.42], [1.935, 7.738, -2.052], [-1.935, 3.869, -2.052], [-1.935, 7.738, -2.052], [-5.804, 3.869, -2.052], [1.935, 3.869, -2.052], [-3.869, 7.738, -0.684], [0.0, 0.0, -0.684], [0.0, 3.869, -0.684], [0.0, 7.738, -0.684], [-3.869, 3.869, -0.684], [-3.869, 9.673, 0.684], [0.0, 1.935, 0.684], [0.0, 5.804, 0.684], [-3.869, 1.935, 0.684], [-3.869, 5.804, 0.684], [-1.935, 5.804, 2.052], [-1.935, 9.673, 2.052], [-5.804, 5.804, 2.052], [1.935, 5.804, 2.052], [-1.935, 1.935, 2.052], [-1.935, 7.738, 3.42], [-5.804, 3.869, 3.42], [1.935, 3.869, 3.42], [1.935, 7.738, 3.42], [-1.935, 3.869, 3.42], [0.0, 3.869, 4.788], [0.0, 7.738, 4.788], [-3.869, 3.869, 4.788], [-3.869, 7.738, 4.788], [0.0, 0.0, 4.788], [-0.003, 5.787, 6.175], [-3.848, 1.94, 6.135], [-3.889, 5.825, 6.162], [-3.876, 9.651, 6.167], [-0.034, 1.941, 6.176], [-1.901, 9.597, 7.487], [-5.832, 5.836, 7.529], [-1.96, 5.81, 7.546], [-1.967, 1.911, 7.575], [1.935, 5.799, 7.569], [-5.92, 3.835, 8.746], [-2.084, 3.873, 8.907], [1.788, 7.723, 8.935], [-1.684, 7.719, 8.949], [-5.775, 7.738, 8.988], [-4.123, 3.737, 10.182], [-3.687, 7.757, 10.065], [-0.077, 0.111, 10.084], [0.116, 7.324, 10.682], [-1.385, 4.644, 11.019], [1.524, 4.382, 11.318], [-3.55, 5.764, 11.417], [-4.097, 9.767, 11.439], [-0.444, 9.626, 11.645], [0.415, 1.815, 11.64], [0.034, 5.778, 12.74], [-3.928, 7.652, 12.785], [1.227, 8.349, 12.881], [-5.249, 5.093, 12.866], [-1.167, 3.086, 12.912], [-2.42, 10.161, 12.946], [-2.564, 5.4, 13.58], [2.604, 6.094, 13.584], [-1.288, 7.923, 13.642], [-0.03, 0.823, 13.692], [-3.778, 2.887, 13.679], [1.318, 3.5, 13.692], [0.655, 6.988, 15.15], [-0.62, 4.471, 15.151], [-4.5, 6.384, 15.158], [-3.218, 8.908, 15.159], [-5.778, 3.784, 15.162], [-1.924, 1.847, 15.203], [-0.636, 9.256, 15.916], [-1.915, 6.688, 15.901], [1.94, 4.75, 15.923], [0.665, 2.167, 15.94], [-3.184, 4.155, 15.938], [3.217, 7.28, 15.94], [-5.136, 5.084, 17.513], [-1.273, 3.151, 17.506], [-2.567, 10.222, 17.505], [1.302, 8.287, 17.506], [-3.859, 7.649, 17.507], [0.014, 5.728, 17.504], [0.014, 0.884, 18.27], [-3.855, 2.821, 18.259], [2.591, 6.044, 18.289], [-1.271, 7.983, 18.27], [1.299, 3.461, 18.282], [-2.564, 5.391, 18.284], [-5.792, 3.774, 19.814], [-1.922, 1.852, 19.83], [-3.211, 8.943, 19.83], [0.657, 7.017, 19.837], [-4.505, 6.356, 19.836], [-0.634, 4.417, 19.845], [3.238, 7.342, 20.613], [-0.621, 9.274, 20.606], [1.95, 4.766, 20.603], [-1.922, 6.685, 20.588], [0.643, 2.138, 20.605], [-3.219, 4.094, 20.603]]}}, {"contact_face": "(0001)", "contact_strains_percent": [-0.1, -3.8], "area_angstrom2": 74.9, "formula": "Al40Os97P44", "electron_barrier_eV": 0.85, "hole_barrier_eV": 1.4, "interface_energy_J_per_m2": 2.15, "k_mesh": [6, 2, 1], "largest_force_eV_per_angstrom": 0.075, "relaxation_settled": true, "thickest_mixed_layer_angstrom": 0.5, "contact_atoms": 97, "contact_atoms_over_3.6_angstrom_from_the_semiconductors": 72, "structure_from_the_learned_potential": {"lattice_angstrom": [[3.869, 3.869, 0.0], [-11.608, 7.738, 0.0], [-2.15, 0.273, 40.552]], "species": ["Os", "Os", "Os", "Os", "Os", "Os", "Os", "Os", "Os", "Os", "Os", "Os", "Os", "Os", "Os", "Os", "Os", "Os", "Os", "Os", "Os", "Os", "Os", "Os", "P", "P", "P", "P", "P", "Al", "Os", "Al", "Al", "Al", "Al", "P", "P", "P", "P", "P", "Al", "Al", "Al", "Al", "Al", "P", "P", "P", "P", "P", "Al", "Al", "Al", "Al", "Al", "P", "P", "P", "P", "P", "Al", "Al", "Al", "Al", "Al", "P", "P", "P", "P", "P", "Al", "Al", "Al", "Al", "Al", "P", "P", "P", "P", "P", "Al", "Al", "Al", "Al", "Al", "P", "P", "P", "P", "P", "Al", "Al", "Al", "Al", "Al", "P", "P", "P", "P", "P", "Al", "Al", "Al", "Al", "Al", "P", "P", "P", "P", "Os", "Os", "Os", "Os", "Os", "Os", "Os", "Os", "Os", "Os", "Os", "Os", "Os", "Os", "Os", "Os", "Os", "Os", "Os", "Os", "Os", "Os", "Os", "Os", "Os", "Os", "Os", "Os", "Os", "Os", "Os", "Os", "Os", "Os", "Os", "Os", "Os", "Os", "Os", "Os", "Os", "Os", "Os", "Os", "Os", "Os", "Os", "Os", "Os", "Os", "Os", "Os", "Os", "Os", "Os", "Os", "Os", "Os", "Os", "Os", "Os", "Os", "Os", "Os", "Os", "Os", "Os", "Os", "Os", "Os", "Os", "Os"], "cartesian_positions_angstrom": [[2.133, 3.634, -14.299], [-6.858, 10.715, -14.248], [-2.347, 2.327, -14.333], [-1.094, 6.866, -14.298], [-3.654, 7.468, -14.257], [-8.798, 8.774, -14.242], [-8.168, 6.209, -14.232], [-0.408, 4.264, -14.286], [0.221, 1.702, -14.259], [-6.254, 8.15, -14.22], [-5.557, 5.558, -14.246], [-3.014, 4.912, -14.25], [-8.363, 10.304, -12.184], [-1.916, 3.791, -12.204], [-7.047, 5.084, -12.171], [0.041, 5.795, -12.238], [-10.299, 8.334, -12.145], [-5.128, 7.06, -12.147], [-1.294, 1.255, -12.13], [0.661, 3.24, -11.978], [-4.482, 4.448, -11.903], [-7.709, 7.732, -11.898], [-2.562, 6.412, -12.02], [-5.78, 9.654, -12.057], [0.212, 1.619, -10.313], [-0.093, 4.658, -10.185], [-7.799, 6.071, -10.22], [-7.708, 9.369, -10.188], [-4.146, 6.045, -10.212], [-1.176, 6.898, -9.798], [-2.435, 4.531, -9.814], [-2.02, 1.878, -9.16], [-5.823, 9.708, -8.839], [-9.611, 9.604, -8.776], [-5.931, 5.99, -8.693], [1.963, 3.886, -7.586], [-1.902, 7.783, -7.632], [-1.976, 3.783, -7.603], [-9.688, 7.713, -7.43], [-5.804, 7.871, -7.389], [-11.653, 7.74, -6.128], [-3.8, 7.723, -6.163], [-7.754, 7.747, -6.087], [-0.011, 3.874, -6.226], [-3.864, 3.863, -6.194], [0.0, 1.935, -4.788], [-7.738, 5.804, -4.788], [-7.738, 9.673, -4.788], [0.0, 5.804, -4.788], [-3.869, 5.804, -4.788], [-5.804, 9.673, -3.42], [-1.935, 5.804, -3.42], [-5.804, 5.804, -3.42], [-9.673, 9.673, -3.42], [-1.935, 1.935, -3.42], [-9.673, 7.738, -2.052], [-5.804, 3.869, -2.052], [-5.804, 7.738, -2.052], [1.935, 3.869, -2.052], [-1.935, 3.869, -2.052], [-3.869, 7.738, -0.684], [0.0, 3.869, -0.684], [-3.869, 3.869, -0.684], [-7.738, 7.738, -0.684], [0.0, 0.0, -0.684], [-7.738, 5.804, 0.684], [0.0, 5.804, 0.684], [-3.869, 5.804, 0.684], [-7.738, 9.673, 0.684], [0.0, 1.935, 0.684], [-1.935, 5.804, 2.052], [-9.673, 9.673, 2.052], [-1.935, 1.935, 2.052], [-5.804, 5.804, 2.052], [-5.804, 9.673, 2.052], [-5.804, 3.869, 3.42], [1.935, 3.869, 3.42], [-1.935, 3.869, 3.42], [-5.804, 7.738, 3.42], [-9.673, 7.738, 3.42], [0.0, 3.869, 4.788], [-7.738, 7.738, 4.788], [0.0, 0.0, 4.788], [-3.869, 3.869, 4.788], [-3.869, 7.738, 4.788], [-0.052, 5.822, 6.135], [-7.67, 9.656, 6.164], [0.044, 1.915, 6.128], [-3.938, 5.821, 6.168], [-7.735, 5.804, 6.223], [-1.937, 1.938, 7.382], [-9.606, 9.557, 7.474], [-2.009, 5.911, 7.491], [-5.789, 9.6, 7.644], [-5.812, 5.883, 7.653], [1.93, 3.836, 8.673], [-1.936, 3.892, 8.703], [-9.554, 7.7, 8.973], [-2.046, 7.778, 8.979], [-5.805, 7.749, 9.195], [-0.038, 0.038, 10.012], [0.01, 3.854, 9.994], [-3.842, 3.806, 10.054], [-3.834, 8.124, 10.655], [-7.765, 7.372, 10.661], [-0.292, 1.985, 11.325], [0.312, 5.706, 11.377], [-3.781, 5.682, 11.414], [-7.826, 9.846, 11.478], [-7.735, 5.824, 12.673], [-1.9, 1.985, 13.037], [0.02, 3.905, 13.14], [-8.396, 8.342, 13.188], [-3.235, 7.158, 13.192], [-6.343, 10.373, 13.21], [-5.196, 5.222, 13.216], [2.604, 3.236, 13.21], [-2.614, 4.594, 13.22], [-5.796, 7.782, 13.24], [-0.689, 6.525, 13.265], [0.685, 1.329, 13.286], [-1.485, 3.447, 15.299], [-4.725, 6.696, 15.324], [-0.858, 0.887, 15.325], [-7.931, 9.907, 15.337], [0.44, 5.394, 15.324], [1.095, 2.84, 15.334], [-4.07, 4.125, 15.346], [-2.158, 6.04, 15.352], [-7.304, 7.31, 15.356], [-5.343, 9.272, 15.372], [-9.851, 7.965, 15.402], [-6.682, 4.756, 15.395], [2.585, 3.256, 17.54], [-6.45, 10.342, 17.55], [0.644, 1.324, 17.547], [-8.371, 8.418, 17.548], [-5.805, 7.769, 17.544], [-3.227, 7.122, 17.546], [-0.643, 6.477, 17.534], [-7.739, 5.837, 17.555], [-5.161, 5.19, 17.541], [-2.573, 4.539, 17.543], [-0.0, 3.899, 17.531], [-1.934, 1.966, 17.524], [-7.943, 9.911, 19.737], [-5.365, 9.263, 19.736], [-9.877, 7.975, 19.727], [-7.298, 7.332, 19.737], [-4.723, 6.686, 19.72], [-2.139, 6.039, 19.719], [0.441, 5.394, 19.716], [-6.655, 4.751, 19.732], [-4.074, 4.104, 19.714], [-1.493, 3.458, 19.717], [1.088, 2.817, 19.718], [-0.849, 0.88, 19.72], [2.582, 3.254, 21.922], [-6.447, 10.348, 21.92], [0.647, 1.318, 21.915], [-8.385, 8.414, 21.918], [-5.805, 7.768, 21.925], [-3.228, 7.124, 21.903], [-0.643, 6.479, 21.905], [-7.739, 5.834, 21.922], [-5.159, 5.188, 21.9], [-2.579, 4.542, 21.898], [0.003, 3.896, 21.899], [-1.931, 1.962, 21.897], [-7.941, 9.905, 24.107], [-5.362, 9.265, 24.115], [-9.877, 7.972, 24.11], [-7.308, 7.333, 24.101], [-4.727, 6.676, 24.093], [-2.148, 6.041, 24.073], [0.45, 5.39, 24.07], [-6.651, 4.754, 24.096], [-4.071, 4.113, 24.081], [-1.495, 3.455, 24.076], [1.087, 2.812, 24.093], [-0.846, 0.884, 24.099]]}, "structure_relaxed_in_r2scan": {"lattice_angstrom": [[3.869, 3.869, 0.0], [-11.608, 7.738, 0.0], [-2.162, 0.271, 40.521]], "species": ["Os", "Os", "Os", "Os", "Os", "Os", "Os", "Os", "Os", "Os", "Os", "Os", "Os", "Os", "Os", "Os", "Os", "Os", "Os", "Os", "Os", "Os", "Os", "Os", "P", "P", "P", "P", "P", "Al", "Os", "Al", "Al", "Al", "Al", "P", "P", "P", "P", "P", "Al", "Al", "Al", "Al", "Al", "P", "P", "P", "P", "P", "Al", "Al", "Al", "Al", "Al", "P", "P", "P", "P", "P", "Al", "Al", "Al", "Al", "Al", "P", "P", "P", "P", "P", "Al", "Al", "Al", "Al", "Al", "P", "P", "P", "P", "P", "Al", "Al", "Al", "Al", "Al", "P", "P", "P", "P", "P", "Al", "Al", "Al", "Al", "Al", "P", "P", "P", "P", "P", "Al", "Al", "Al", "Al", "Al", "P", "P", "P", "P", "Os", "Os", "Os", "Os", "Os", "Os", "Os", "Os", "Os", "Os", "Os", "Os", "Os", "Os", "Os", "Os", "Os", "Os", "Os", "Os", "Os", "Os", "Os", "Os", "Os", "Os", "Os", "Os", "Os", "Os", "Os", "Os", "Os", "Os", "Os", "Os", "Os", "Os", "Os", "Os", "Os", "Os", "Os", "Os", "Os", "Os", "Os", "Os", "Os", "Os", "Os", "Os", "Os", "Os", "Os", "Os", "Os", "Os", "Os", "Os", "Os", "Os", "Os", "Os", "Os", "Os", "Os", "Os", "Os", "Os", "Os", "Os"], "cartesian_positions_angstrom": [[2.144, 3.646, -14.296], [-6.839, 10.739, -14.264], [-2.336, 2.361, -14.318], [-1.082, 6.875, -14.306], [-3.634, 7.496, -14.285], [-8.789, 8.796, -14.263], [-8.156, 6.219, -14.278], [-0.412, 4.28, -14.29], [0.232, 1.708, -14.294], [-6.236, 8.167, -14.257], [-5.555, 5.577, -14.272], [-2.987, 4.927, -14.276], [-8.336, 10.307, -12.204], [-1.902, 3.819, -12.199], [-7.054, 5.124, -12.194], [0.039, 5.795, -12.231], [-10.301, 8.357, -12.17], [-5.129, 7.07, -12.19], [-1.272, 1.277, -12.161], [0.664, 3.254, -11.972], [-4.455, 4.495, -11.976], [-7.697, 7.74, -11.875], [-2.577, 6.42, -12.041], [-5.755, 9.678, -12.123], [0.221, 1.61, -10.319], [-0.073, 4.69, -10.167], [-7.76, 6.074, -10.2], [-7.782, 9.362, -10.15], [-4.174, 6.06, -10.243], [-1.172, 6.953, -9.856], [-2.418, 4.591, -9.817], [-2.002, 1.828, -9.12], [-5.839, 9.721, -8.889], [-9.65, 9.599, -8.732], [-5.935, 5.997, -8.649], [1.973, 3.877, -7.54], [-1.9, 7.774, -7.642], [-1.993, 3.79, -7.631], [-9.695, 7.69, -7.426], [-5.79, 7.9, -7.399], [-11.638, 7.734, -6.111], [-3.796, 7.726, -6.166], [-7.747, 7.747, -6.1], [-0.028, 3.87, -6.234], [-3.876, 3.86, -6.202], [0.0, 1.935, -4.788], [-7.738, 5.804, -4.788], [-7.738, 9.673, -4.788], [0.0, 5.804, -4.788], [-3.869, 5.804, -4.788], [-5.804, 9.673, -3.42], [-1.935, 5.804, -3.42], [-5.804, 5.804, -3.42], [-9.673, 9.673, -3.42], [-1.935, 1.935, -3.42], [-9.673, 7.738, -2.052], [-5.804, 3.869, -2.052], [-5.804, 7.738, -2.052], [1.935, 3.869, -2.052], [-1.935, 3.869, -2.052], [-3.869, 7.738, -0.684], [0.0, 3.869, -0.684], [-3.869, 3.869, -0.684], [-7.738, 7.738, -0.684], [0.0, 0.0, -0.684], [-7.738, 5.804, 0.684], [0.0, 5.804, 0.684], [-3.869, 5.804, 0.684], [-7.738, 9.673, 0.684], [0.0, 1.935, 0.684], [-1.935, 5.804, 2.052], [-9.673, 9.673, 2.052], [-1.935, 1.935, 2.052], [-5.804, 5.804, 2.052], [-5.804, 9.673, 2.052], [-5.804, 3.869, 3.42], [1.935, 3.869, 3.42], [-1.935, 3.869, 3.42], [-5.804, 7.738, 3.42], [-9.673, 7.738, 3.42], [0.0, 3.869, 4.788], [-7.738, 7.738, 4.788], [0.0, 0.0, 4.788], [-3.869, 3.869, 4.788], [-3.869, 7.738, 4.788], [-0.064, 5.822, 6.134], [-7.661, 9.654, 6.162], [0.038, 1.91, 6.125], [-3.943, 5.822, 6.17], [-7.731, 5.8, 6.228], [-1.947, 1.933, 7.382], [-9.605, 9.534, 7.466], [-2.018, 5.911, 7.506], [-5.788, 9.585, 7.664], [-5.809, 5.88, 7.677], [1.897, 3.815, 8.647], [-1.943, 3.883, 8.711], [-9.528, 7.687, 8.972], [-2.066, 7.777, 8.995], [-5.813, 7.744, 9.245], [-0.04, -0.004, 9.923], [-0.001, 3.81, 10.007], [-3.857, 3.784, 10.045], [-3.839, 8.109, 10.718], [-7.782, 7.382, 10.736], [-0.301, 1.895, 11.276], [0.324, 5.685, 11.352], [-3.762, 5.667, 11.406], [-7.857, 9.869, 11.449], [-7.739, 5.823, 12.888], [-1.898, 1.988, 13.007], [0.035, 3.936, 13.166], [-8.39, 8.392, 13.191], [-3.235, 7.13, 13.208], [-6.394, 10.383, 13.202], [-5.167, 5.225, 13.209], [2.596, 3.252, 13.215], [-2.593, 4.591, 13.227], [-5.785, 7.79, 13.195], [-0.659, 6.521, 13.252], [0.671, 1.35, 13.291], [-1.478, 3.459, 15.318], [-4.735, 6.698, 15.31], [-0.851, 0.891, 15.336], [-7.926, 9.928, 15.329], [0.438, 5.41, 15.35], [1.109, 2.85, 15.341], [-4.061, 4.124, 15.332], [-2.137, 6.054, 15.335], [-7.279, 7.329, 15.307], [-5.346, 9.266, 15.326], [-9.853, 7.972, 15.382], [-6.668, 4.774, 15.366], [2.591, 3.264, 17.526], [-6.446, 10.348, 17.501], [0.653, 1.331, 17.515], [-8.363, 8.431, 17.501], [-5.801, 7.781, 17.517], [-3.222, 7.137, 17.494], [-0.638, 6.489, 17.515], [-7.734, 5.853, 17.496], [-5.16, 5.196, 17.497], [-2.568, 4.556, 17.518], [0.004, 3.915, 17.505], [-1.932, 1.977, 17.487], [-7.933, 9.917, 19.717], [-5.353, 9.274, 19.704], [-9.867, 7.982, 19.714], [-7.291, 7.338, 19.701], [-4.713, 6.693, 19.694], [-2.132, 6.052, 19.692], [0.449, 5.403, 19.714], [-6.651, 4.761, 19.711], [-4.065, 4.115, 19.684], [-1.483, 3.466, 19.71], [1.095, 2.825, 19.682], [-0.839, 0.891, 19.697], [2.58, 3.27, 21.896], [-6.45, 10.364, 21.862], [0.645, 1.335, 21.884], [-8.389, 8.429, 21.872], [-5.804, 7.787, 21.892], [-3.226, 7.139, 21.866], [-0.644, 6.495, 21.883], [-7.742, 5.848, 21.885], [-5.161, 5.206, 21.854], [-2.582, 4.558, 21.875], [0.0, 3.917, 21.873], [-1.935, 1.979, 21.851], [-7.938, 9.919, 24.078], [-5.36, 9.28, 24.078], [-9.878, 7.984, 24.091], [-7.301, 7.351, 24.059], [-4.723, 6.693, 24.064], [-2.14, 6.057, 24.053], [0.451, 5.407, 24.067], [-6.652, 4.765, 24.08], [-4.076, 4.124, 24.042], [-1.496, 3.465, 24.075], [1.088, 2.826, 24.061], [-0.846, 0.897, 24.07]]}}], "notes_on_the_results": {"notes": ["in cells 1 and 3 the two interfaces together are rich in the semiconductor's anions, as the search could choose among a face's endings and add atoms; a real contact with fewer to draw on could have another barrier", "the search could add or remove atoms at the chemical potentials given, as if from a reservoir, and the interface energy includes what that gained; had the two crystals been their only source, with pure elements left over, the same cells would give 2.05 J/m², or less if those elements reacted in turn"]}, "run_times": ["structure search with the learned potential PET-MAD, 7 runs (99 to 214 atoms): 356 to 958 s each on 16 vCPUs (AMD EPYC, Intel Xeon).", "r²SCAN relaxation in our DFT code, 3 runs (158 to 181 atoms): 135 to 422 s each on 16 vCPUs (AMD EPYC).", "r²SCAN single point in our DFT code (159 atoms): 454 s on 16 vCPUs (AMD EPYC).", "r²SCAN single point in our DFT code, 2 runs (158 to 181 atoms): 169 to 622 s each on 16 vCPUs (AMD EPYC, Intel Xeon)."]}